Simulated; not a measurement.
{"formula": "Bi3SbTe6", "space_group": "R-3m", "property": "point defect", "of": {"defect": "F on Te's site", "site": ["Te", "3a", 0, 0, 0]}, "method": {"name": "r²SCAN+rVV10 supercell at one k-point, searched from several starting structures in PBEsol, corrected for its size, and set against HSE06's band edges, with the energies of the states that are stable or nearly so from a larger supercell of 120 atoms", "program": "VASP 6.6.1, with our DFT code for the band edges and the permittivity, and pydefect 0.10.1 for the correction", "known_error": "Twenty donors' levels were 0.15 eV from measured ones on average, but the seven deeper than 0.1 eV were 0.4 off and the worst 1.4; formation energies were 0.5 eV off for Schottky and Frenkel pairs, nearly all in halides, and a like calculation of neutral oxygen vacancies was 0.8 eV off; those tests had no larger supercell."}, "notes": ["F₂ is taken as no richer than at 1000 K and 1 bar, and all else is at 0 K.", "Only the nearest neighbours are listed, so longer bonds may be left out. An element's sites are numbered in the order in which the structure lists them.", "The remaining notes are on the crystal's structure and ground state.", "The ground state's band edges weren't searched for again with spin–orbit coupling, so its gap with that may be too wide. The ground state's two gaps alone don't show whether spin–orbit coupling has inverted the bands.", "Without spin–orbit coupling, the gap in r²SCAN+rVV10 of a compound of Pb, Bi or Po can be far wider than the real one, as it is in PbTe and Bi₂Te₃.", "With spin–orbit coupling a gap in r²SCAN+rVV10 is usually too narrow, unless the bands are inverted, so it needn't be nearer the real one than the gap without."], "caution": "Some of these results are doubtful; see the notes after them.", "structure": {"cell": {"a": 8.737, "c": 31.327}, "sites": [["Bi", "18h", 0.1659, 0.8341, 0.7316], ["Sb", "6c", 0, 0, 0.3972], ["Te", "3a", 0, 0, 0], ["Te", "6c", 0, 0, 0.2126], ["Te", "9e", 0.5, 0, 0], ["Te", "18h", 0.162, 0.838, 0.5481]], "relaxed_in": "r²SCAN+rVV10", "starting_structure": "an ordered model of a disordered alloy, made by putting other elements into a structure from the Materials Project or the Crystallography Open Database and relaxing it with the learned potential PET-OMat"}, "values": {"host_band_gap_eV": 0.71, "stable_charges": [1, -1], "transition_levels": [{"charges": "+1/-1", "above_valence_band_eV": 0.56, "below_conduction_band_eV": 0.15}], "formation_energy_with_fermi_level_at_valence_band_top_eV": {"+1": 0.9, "0": 1.58, "-1": 2.02}, "formation_energy_with_fermi_level_in_mid_gap_eV": 1.25, "growth_for_these_energies": {"favours_the_defect": "most", "chemical_potentials_from_elements_at_0_K_eV": {"F": -3.46, "Te": -0.23}, "in_equilibrium_with": ["elemental Sb", "solid Bi₂Te₃ from the Materials Project", "solid BiF₃ from the Materials Project"]}}, "ground_state": {"method": "r²SCAN+rVV10", "program": "our DFT code", "energy_above_hull_meV_per_atom": 0, "magnetic_order": "none"}, "notes_on_the_results": {"notes": ["Charges from +3 to −1 were calculated, in a supercell of 60 atoms whose images lie 11.6 Å apart. There, at one mean-value k-point, away from Γ, VASP relaxed 68 defect structures with PBEsol, and then, with r²SCAN+rVV10, the best at each charge that the defect held. A relaxation stops, often at its first step in the second functional, once it is predicted to gain under 4 meV more in the first or 8 meV in the second, and that gain is counted. One that runs out of steps may have up to 50 meV left. The size correction (after Kumagai and Oba) uses a static permittivity of 25 to 124 by axis. Each of three sites of Te had its own search through the charges. The numbers here are for the site Te1, on which the defect costs least in r²SCAN+rVV10, to within 0.05 eV, at a charge of −1. Of the four sites that Te has, only three were calculated.", "Aligned by the mean electrostatic potential, HSE06's valence-band top lies 0.14 eV below r²SCAN+rVV10's, and its conduction-band bottom 0.03 eV above r²SCAN+rVV10's, whose gap is 0.55 eV with the supercell's settings. These values leave out spin–orbit coupling, which narrows the ground state's gap by 0.41 eV. Unless it is said below, a deep level stays put while those edges move, so its depth changes by that edge's shift.", "With r²SCAN+rVV10, VASP also relaxed the states that are stable or nearly so in a larger supercell, of 120 atoms whose images lie 16.9 Å apart, and corrected them likewise. That changed their energies by −0.06 eV at +1, −0.07 eV at 0 and 0.00 eV at −1. The results include those changes, while the structures, the relaxation that follows a capture and any other state's energy are the first cell's. Counting from the valence-band top, the first cell alone gave (+1/−1) at 0.53 eV.", "The level (+1/−1) takes more than one electron at once (negative U), and there the charge 0 lies 0.12 eV higher.", "At a charge of +1, it has 3 Bi at 2.56 Å, where Te had 6 Bi at 3.25 Å, and lies 1.2 Å off the site. At a charge of −1, it has 3 Bi at 2.54 to 2.57 Å, where Te had 6 Bi at 3.25 Å, and lies 1.3 Å off the site.", "At a charge of −1 the defect can capture a hole from the valence-band top, which frees 0.44 eV. Its luminescence isn't settled, since with the atoms held the charge of 0 didn't stay on the defect, so these numbers are only for information. The atoms then move, by 7.7 amu^½ Å in mass-weighted distance, and give 0.33 eV to phonons, so the emission peaks at 0.11 eV. Of that relaxation, 0.02 eV is the correction for the cell's size, mostly for the ions' polarisation beyond it. The motion and its forces are only those within the cell. By the forces that set off that motion, the phonons' mean energy is 8 meV, and so the Huang–Rhys factor is 40. That makes the band 0.12 eV wide at half its height in the cold, and 0.31 eV at 300 K. The two states' parabolas cross 0.01 eV up, which is the classical barrier to capture without light. Any error in HSE06's gap passes into these energies. This capture is at the level (0/−1), 0.44 eV above the valence-band top and 0.27 eV below the conduction-band bottom. That isn't among the levels above, since the state at a charge of 0 misses being stable by 0.12 eV where it comes nearest. In that state, with one unpaired electron and 74% of the atoms' spin on three Bi and three Te, it has 3 Bi at 2.55 Å, where Te had 6 Bi at 3.25 Å, and lies 1.3 Å off the site.", "The levels on the other sites are only for information, and are from r²SCAN+rVV10's energies in the first supercell, counted from HSE06's valence-band top. On Te2 it costs 0.03 eV less in mid-gap, and has (+1/−1) at 0.63 eV. On Te3 it costs 0.03 eV more in mid-gap, and has (+1/−1) at 0.54 eV.", "With the Fermi level at the valence-band top, the formation energy is 2.01 eV at a charge of +3. By these runs that charge is never stable, and in a larger cell the defect may not keep it."]}, "run_times": {"this_property": ["Our DFT code, r²SCAN single point (20 atoms, 16 k-points): 9 s on 4 vCPUs (AMD EPYC).", "Our DFT code, r²SCAN single point (20 atoms, 108 k-points): 12 s on 16 vCPUs (AMD EPYC).", "Our DFT code, r²SCAN single point with band energies, 2 runs (20 atoms, 36 k-points): 12 s (bands at 14 k-points) and 15 s (bands at 39 k-points) on 16 vCPUs (AMD EPYC).", "Our DFT code, r²SCAN single point with band energies (20 atoms, 36 k-points, bands at 4 k-points): 22 s on 4 vCPUs (AMD EPYC).", "Our DFT code, HSE06 single point with band energies (20 atoms, 25 k-points, bands at 5 k-points): 4.0 min on 32 vCPUs (AMD EPYC).", "Our DFT code, r²SCAN DFPT Γ-point phonons, permittivity and Born charges with their ground state (20 atoms, 108 k-points, 108-point k-mesh for the density and further k-points of its own for the field's response): 15 min on 16 vCPUs (Intel Xeon).", "pydefect, finite-size charge corrections, 73 runs: 2 to 4 s each on 4 vCPUs, summing to 3.2 min.", "Its runs, timed or not, include those on the perfect crystal, and any on an element, but not those behind its hull of competing phases."]}}